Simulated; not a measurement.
{"film": "amorphous In–Ga–Zn oxide (In:Ga:Zn = 4:1:1)", "defect": "an oxygen vacancy", "method": "Plane-wave PAW DFT in VASP 6.6.1, with the potentials In_d, Ga_d_GW, Zn, O and H, at 450 eV, in a periodic amorphous cell of about 72 metal atoms, made self-consistent at the one k-point (¼, ¼, ¼). Each run begins with a rough one in PBEsol, which in a charged cell gives a BRMIX warning, as it starts from neutral atoms. Every run is a single point at a structure that r²SCAN relaxed in our DFT code, in a cell that a learned potential had quenched. A defect's structure is a minimum from a search about one site. It needn't be the lowest there, nor its charge the stable one. The cell has one defect for about 100 O, and a uniform background cancels any charge. Its O are matched to the perfect film's by the least movement, which also names any vacant site, and a distance from the defect is from the nearest of that site and its H. The O K edge is the absorption of X-rays by one O's 1s electron, in the dipole approximation, as the mean of three polarisations. The cell is made self-consistent, without spin, with a whole 1s electron or half of one taken from that O and from the cell, in the meta-GGA r²SCAN or LAK. With that density held, the empty levels are found at four special k-points. A line's energy is its level, plus the cost in total energy of the whole hole in the same functional, plus one constant for each method, which puts crystalline ZnO's highest peak at 537.6 eV, the median of seven published spectra, which span 1.1 eV. Lines are Gaussians, 1 eV wide at half height, and there are no vibrations or excitations of a second electron. Everything is for 528 to 548 eV. The edge is where the cross-section first reaches 0.25 Mb, the mean energy is weighted by it, and a peak is a maximum that stands out by 3% of the highest. An initial-state shift is the depth of r²SCAN's 1s level with no hole, less the mean in the perfect cell. For that, the levels of the half of the atoms that lie furthest from the defect are aligned with the perfect cell's. The O is the hydroxyl's, or at a vacancy the one within 4 Å whose level the vacancy changes most, up or down. It's compared with the O at the same site of the perfect film. A film's spectrum would be the mean over all its O. The initial-state shifts aren't corrected for the charged defect's periodic images or background. In, Ga and Zn count as bonded to O within 2.65, 2.35 and 2.5 Å, and to H within 2.45, 2.2 and 2.25, and H to O within 1.3.", "film's_making": "The film is modelled by 7 cubic, periodic and stoichiometric cells of 174 atoms, with no surface and no hydrogen of their own. A learned potential cooled each from a melt, at 10 K/ps from 1,900 to 700 K, at no pressure. 1 more of this film's cells was dropped for beginning to crystallise. r²SCAN relaxed the cells to zero pressure, though a cube keeps a shear stress of about 1 GPa, and aged them: it put a vacancy (neutral, and +2) or a proton at each O, or a hydride beside each metal atom, relaxed, undid that and relaxed again, and kept any form that was over 0.04 eV lower with no O–O or metal–metal bond. A wider search can still find lower ones. A sputtered or ALD film isn't made so, and its structure may differ.", "known_errors": "At three sites in r²SCAN with a whole hole, a 3×3×3 mesh in place of the four k-points changed the cross-section by 1% on average, and moved the edge and peaks by at most 0.1 eV, though a faint peak can come or go. No larger cell was tried, and no second code has repeated a spectrum.", "lab_check": "Six measured peaks of crystalline β-Ga₂O₃, In₂O₃ and Mg(OH)₂ were compared with our nearest ones. On the scale that we had fixed beforehand, from the highest peaks of ZnO and MgO, r²SCAN's with a whole hole were 1.0 eV off on average, or 30% of the peaks' spacing, which misses our bar of 15%. That matched different peaks of MgO, so after seeing the spectra we set the scale here on ZnO alone. On it the miss is 0.5 eV (15%) with a whole hole in either functional, which is no fresh test. Half a hole does as well on the oxides, but gives no separate first peak in the hydroxide. The heights weren't checked, and we found no measured spectrum of a film like these or of a defect.", "series": "O K edges: oxygen vacancies in amorphous In–Ga–Zn oxide (In:Ga:Zn = 4:1:1)", "cell": {"name": "cell 4, site 168", "atoms_with_no_defect": "In48 Ga12 Zn12 O102", "side_Å": 13.05, "film's_density_g/cm³": 6.37}, "charge": "+2", "metals_about_the_vacant_site_in_the_perfect_film": "In3Zn", "atoms_within_4_Å_of_the_defect_or_described_below,_by_their_numbers_in_this_cell,_xyz_in_Å": "the vacant site: 0.00 0.00 0.00; Zn 70: 0.80 1.88 -0.44; In 10: 1.56 -0.94 -1.62; O 121: -1.15 2.03 -0.97; O 96: 2.45 0.66 -0.39; O 139: -1.81 1.25 1.45; In 36: -2.54 0.42 -0.71; O 82: 1.82 -2.08 0.10; In 38: -0.17 0.68 2.69; O 120: 1.12 2.06 1.53; O 108: -2.32 -1.67 0.10; O 156: 0.55 0.74 -2.72; O 169: -0.89 -1.25 2.79; Ga 50: 2.73 0.84 1.53; O 148: 0.08 -2.02 -2.66; In 32: -1.21 -2.84 1.54; O 75: -2.50 -0.81 -2.40; O 168: 1.90 0.13 3.06; O 144: -0.52 -3.64 -0.28; In 39: -1.84 -2.72 -1.73; In 42: -1.84 3.34 0.68; O 136: 1.19 3.34 -1.57", "about_this_form": ["The perfect film here is a lower form of the cell, to which the search for this defect led.", "The film doesn't go back once this defect is undone, so its changes include a lasting rearrangement."], "O": "atom 96", "is": "the most changed O within 4 Å", "neighbours_(and_how_many_O_each_metal_has)": "Ga at 1.94 Å (5 O), Zn at 2.05 Å (4 O), In at 2.21 Å (5 O), In at 2.23 Å (6 O)", "from_the_defect_Å": 2.57, "in_the_perfect_film": "Ga at 1.90 Å (5 O), In at 2.12 Å (6 O), In at 2.22 Å (6 O), Zn at 2.27 Å (5 O)", "moved_from_there_Å": 0.21, "initial-state_shift_in_r²SCAN_eV": 0.77, "of_which_the_change_from_the_perfect_film_eV": 0.58, "absorption_in_the_perfect_film": {"cross-section_in_Mb_at_every_0.5_eV_from_528_eV": {"r²SCAN, whole hole": "0.00 0.00 0.00 0.00 0.00 0.01 0.05 0.13 0.27 0.41 0.60 0.84 1.08 1.07 0.93 0.85 0.69 0.60 0.60 0.63 0.68 0.79 0.91 0.95 0.84 0.65 0.55 0.52 0.45 0.36 0.30 0.27 0.26 0.26 0.27 0.25 0.23 0.23 0.24 0.23 0.23", "r²SCAN, half a hole": "0.00 0.00 0.00 0.00 0.01 0.04 0.10 0.19 0.28 0.37 0.51 0.72 0.99 1.17 1.09 0.95 0.79 0.70 0.71 0.76 0.78 0.89 1.06 1.17 1.09 0.91 0.82 0.75 0.62 0.48 0.37 0.33 0.33 0.34 0.32 0.29 0.28 0.28 0.26 0.25 0.25", "LAK, whole hole": "0.00 0.00 0.00 0.00 0.00 0.01 0.05 0.14 0.27 0.40 0.59 0.84 1.07 1.03 0.91 0.84 0.67 0.60 0.59 0.60 0.64 0.75 0.87 0.92 0.82 0.62 0.52 0.49 0.44 0.37 0.31 0.26 0.25 0.26 0.26 0.25 0.22 0.23 0.24 0.23 0.22"}, "peaks_in_eV_(and_Mb)": {"r²SCAN, whole hole": "534.2 (1.12), 539.4 (0.95)", "r²SCAN, half a hole": "534.5 (1.17), 539.5 (1.18)", "LAK, whole hole": "534.2 (1.09), 539.4 (0.92)"}, "edge_eV": {"r²SCAN, whole hole": 531.94, "r²SCAN, half a hole": 531.83, "LAK, whole hole": 531.93}, "mean_energy_eV": {"r²SCAN, whole hole": 538.23, "r²SCAN, half a hole": 538.53, "LAK, whole hole": 538.21}}, "absorption_with_the_defect": {"cross-section_in_Mb_at_every_0.5_eV_from_528_eV": {"r²SCAN, whole hole": "0.00 0.00 0.00 0.00 0.00 0.00 0.03 0.11 0.33 0.62 0.75 0.85 1.01 1.08 0.92 0.75 0.69 0.63 0.63 0.65 0.67 0.71 0.79 0.82 0.75 0.69 0.58 0.47 0.40 0.37 0.35 0.32 0.31 0.32 0.30 0.28 0.26 0.25 0.25 0.26 0.27", "r²SCAN, half a hole": "0.00 0.00 0.00 0.00 0.00 0.02 0.08 0.21 0.41 0.56 0.67 0.83 0.96 1.05 1.07 0.95 0.85 0.74 0.71 0.75 0.80 0.87 0.98 0.98 0.96 0.90 0.77 0.64 0.56 0.50 0.43 0.39 0.40 0.40 0.37 0.33 0.30 0.30 0.29 0.29 0.31", "LAK, whole hole": "0.00 0.00 0.00 0.00 0.00 0.01 0.03 0.14 0.38 0.63 0.72 0.83 0.99 1.02 0.86 0.74 0.67 0.62 0.63 0.63 0.64 0.67 0.75 0.77 0.72 0.67 0.56 0.46 0.40 0.36 0.34 0.32 0.30 0.31 0.30 0.27 0.25 0.24 0.25 0.26 0.26"}, "peaks_in_eV_(and_Mb)": {"r²SCAN, whole hole": "534.4 (1.08), 539.3 (0.82)", "r²SCAN, half a hole": "534.8 (1.08), 539.2 (0.99)", "LAK, whole hole": "534.3 (1.03), 539.3 (0.78)"}, "edge_eV": {"r²SCAN, whole hole": 531.85, "r²SCAN, half a hole": 531.61, "LAK, whole hole": 531.77}, "mean_energy_eV": {"r²SCAN, whole hole": 538.25, "r²SCAN, half a hole": 538.5, "LAK, whole hole": 538.23}}, "change_from_the_perfect_film_eV": {"edge": {"r²SCAN, whole hole": -0.09, "r²SCAN, half a hole": -0.22, "LAK, whole hole": -0.16}, "mean energy": {"r²SCAN, whole hole": 0.02, "r²SCAN, half a hole": -0.03, "LAK, whole hole": 0.01}}, "run_times": ["r²SCAN ground state, with core levels and field gradients, in VASP, 2 runs (173 to 174 atoms): 624 to 806 s each on 16 vCPUs (AMD EPYC).", "r²SCAN single point with a core hole, and its absorption at that density, in VASP, 2 runs (173 to 174 atoms): 2,094 to 2,485 s each on 16 vCPUs (AMD EPYC, Intel Xeon).", "r²SCAN single point with half a core hole, and its absorption at that density, in VASP, 2 runs (173 to 174 atoms): 2,113 to 4,465 s each on 16 vCPUs (AMD EPYC, Intel Xeon).", "LAK single point with a core hole, and its absorption at that density, in VASP, 2 runs (173 to 174 atoms): 1,723 to 2,817 s each on 16 vCPUs (Intel Xeon).", "LAK ground state, with core levels and field gradients, in VASP, 2 runs (173 to 174 atoms): 944 to 1,065 s each on 16 vCPUs (AMD EPYC, Intel Xeon)."]}